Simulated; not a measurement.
{"formula": "NiPd6Ag2", "space_group": "Fmmm", "property": "magnetocrystalline anisotropy and orbital moments", "method": {"name": "r²SCAN with spin–orbit coupling, in the projected form, by second variation, summed by tetrahedra", "program": "dft", "known_error": "On 20 ferromagnetic metals in our tests, given their measured structures and orders, it had the measured easy direction for 16 and the anisotropy constant within a factor of two for 10, but another order can reverse its sign. r²SCAN has no unique form for spins that can tilt. On 60 random magnets with small cells, in the DFT code but with smearing, older PAW data and coarser k-meshes, the spin–orbit part in its multicollinear form, which we trust less, differed from the projected form's by a median of 21%, and had the other sign for 6. In the projected form, second variation came within 10% of self-consistent runs for 56 of the 58 of those that had both."}, "notes": ["The anisotropy is for 0 K, and includes the dipolar energy. We haven't tested the orbital moments against measurements.", "An element's sites are numbered as they come in the structure.", "The remaining notes are on the crystal's structure and ground state.", "r²SCAN can give a metal moments that are too large, or that the real one lacks, and can choose the wrong order."], "caution": "The crystal's structure or ground state is in some doubt; see the notes after the results.", "values": {"anisotropy_constant_MJ_per_m3": 0.22, "anisotropy_energy_meV_per_magnetic_atom": 0.18, "easy_axis": "[1 −0.03 0.77]", "hard_axis": "[140]", "direction_is_clear_of_the_k_point_error": true, "spin_magnetisation_T": 0.17, "orbital_moments_μB": {"spins along [1 −0.03 0.77]": {"Ni": 0.075, "Pd1": 0.016, "Pd2": 0.017}, "spins along [1 −0.03 −0.15]": {"Ni": 0.079, "Pd1": 0.019, "Pd2": 0.019}}}, "structure": {"cell": {"a": 3.923, "b": 11.765, "c": 11.737}, "sites": [["Ni", "4a", 0, 0, 0], ["Pd", "8i", 0, 0, 0.3367], ["Pd", "16m", 0, 0.1634, 0.167], ["Ag", "8h", 0, 0.3348, 0]], "relaxed_in": "r²SCAN", "starting_structure": "a calculated one from the Alexandria database"}, "ground_state": {"method": "r²SCAN", "program": "dft", "energy_above_hull_meV_per_atom": 50, "magnetic_order": "ferromagnetic", "kind_of_order_is_decided_in_this_method": false}, "notes_on_the_results": {"notes": ["Spin–orbit coupling is added to the collinear state by second variation. In r²SCAN the spin moments within atomic spheres are Ni 1.27, Pd1 0.15, Pd2 0.13 μB.", "The easiest direction is [1 −0.03 0.77]. Spins along [1 −0.03 −0.15] cost 0.183 meV per magnetic atom more, and along [140], the hardest, 0.287. The barrier between the first two is K = 0.216 MJ/m³, to within about 0.060 from the k-points and how they are summed. The order has less symmetry than the crystal, and these directions are for one of its domains.", "In meV per magnetic atom, the energy along [1 −0.03 −0.15] less that along [1 −0.03 0.77] is made of +0.144 from spin–orbit coupling in second variation with smearing, +0.039 from removing the smearing and +0.000 from the dipolar fields between the atoms (without a sample's shape). Half the change in each element's spin–orbit energy is Ni −0.013, Pd +0.135, Ag +0.013. That splits what two elements cause together equally between them, and would add up to the first part if second order were exact.", "Orbital moments are means over a site's atoms, projected on orthogonalised (Löwdin) atomic orbitals, in second variation, and positive where parallel to the atom's spin.", "The anisotropy field 2|K|/M would be 3.14 T and the hardness 3.01, but no field, magnetic hardness or energy product is given as a value where μ₀M is under 0.2 T.", "The dipolar part is summed over the spin density of the run without spin–orbit coupling. It leaves out each atom's field on itself, taking an atom to be all the points that lie nearest to it.", "In its projected form, r²SCAN sees the spin density only along the direction that is being tested, so a tilt of the spins away from that direction has no exchange field.", "The finest k-mesh has 1,152 points. The directions' energies are summed on it by tetrahedra, which have no smearing but converge more slowly with the k-mesh. The density, the spin and orbital moments and the elements' shares have a Gaussian smearing of 0.1 eV. The PAW data and the cutoff, of 528 eV, are the defaults of the DFT code.", "The remaining notes are on the crystal's structure and ground state.", "The magnetic order is undecided, since an order that lay near or below parallel spins in rougher runs has no final run on this structure.", "A distortion to a lower symmetry strains the crystal by up to 0.3% and shifts atoms by up to 0.02 Å, which is averaged out in the structure that is given."]}, "run_times": {"this_property": ["r²SCAN single point (18 atoms, 144 k-points, spin-polarised): 2.4 min on 16 vCPUs (Intel Xeon).", "NumPy and SciPy, dipolar sum over the spin density: 5 s on 16 vCPUs (Intel Xeon).", "r²SCAN single point with force-theorem magnetic anisotropy, continued from the converged state (18 atoms, 144 k-points, 1,152-point k-mesh for the non-self-consistent bands, spin-polarised): 15 min on 16 vCPUs (Intel Xeon).", "Together these used 4.7 vCPU-hours."]}}